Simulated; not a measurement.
{"formula": "GdRh", "space_group": "Pm-3m", "property": "the elastic constants, and the bulk, shear and Young's moduli, in a hybrid", "method": {"name": "small strains in a hybrid, starting from the crystal as relaxed in r²SCANh", "program": "dft", "run_in": "r²SCANh", "in_general": "The crystal is strained slightly along each independent direction, in the hybrid that relaxed it and its own magnetic order. Each cell's atoms are relaxed on a coarse k-mesh, and r²SCAN's change of stress on a fine one corrects for that, except in a magnetic or correlated insulator, or where a strain nearly closes r²SCAN's gap. The moduli are Hill's means at 0 K. The DFT code relaxes the crystal and each strained cell's atoms, and gives the stresses. Our own scripts combine them and fit the constants."}, "caution": "Some of these results are doubtful; see the notes after them.", "values": {"bulk_modulus_in_GPa": null, "shear_modulus_in_GPa": null, "Young's_modulus_in_GPa": null}, "structure": {"cell": {"a": 3.454}, "sites": [["Gd", "1a", 0, 0, 0], ["Rh", "1b", 0.5, 0.5, 0.5]], "relaxed_in": "r²SCANh", "starting_structure": "a measured one from the Crystallography Open Database"}, "notes_on_the_results": {"notes": ["There are no reliable elastic constants in r²SCANh. A strained cell lies 0.9 meV per atom higher than it would if its stress were linear in the strain, so the stresses give no reliable elastic constants. That can happen where a strain lets an open shell's orbitals or spins settle into another state, or where the crystal is near an instability.", "A linear fit to the stresses all the same gives, in GPa, C₁₁ = 189, C₁₂ = 62.4, C₄₄ = 37.2 (atoms relaxed under strains of about 2%). Hill's mean of those gives a bulk modulus of 105 GPa and a shear modulus of 46.1 GPa. These numbers may be far off, and don't count as results."]}, "run_times": {"this_calculation": ["r²SCAN relaxation in a fixed cell for the elastic constants, 3 runs (2 atoms, 24×24×24 k-mesh, spin-polarised, 1 step): 11 to 92 s each on 16 vCPUs, summing to 2.7 min.", "r²SCANh relaxation in a fixed cell for the elastic constants, 3 runs (2 atoms, 1,024 k-points, spin-polarised, 1 step): 94 s to 4.7 min each on 16 vCPUs, summing to 9.6 min.", "r²SCAN single point for the elastic constants, 6 runs (2 atoms, spin-polarised): from 7 s (1,024 k-points) to 39 s (24×24×24 k-mesh) on 4 vCPUs (Intel Xeon), summing to 2.3 min.", "r²SCAN single point for the elastic constants, 2 runs (2 atoms, 24×24×24 k-mesh, spin-polarised): 65 to 84 s each on 16 vCPUs.", "r²SCANh single point for the elastic constants, 2 runs (2 atoms, 1,458 k-points, spin-polarised): 3.5 to 6.0 min each on 16 vCPUs (Intel Xeon).", "Together these used 6.6 vCPU-hours."]}}